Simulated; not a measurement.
{"formula": "SrIrIn", "space_group": "Pnma", "property": "Bader charges", "method": {"name": "r²SCAN, with Bader's analysis of the density", "program": "our DFT code", "known_error": "In our tests on over 100 crystals, our DFT code's and VASP's mean charges of an element differed by 0.01 e in the median, and by about 0.3 e at most, in perchlorates, where our DFT code's match a calculation with all the electrons."}, "notes": ["A Bader charge is not an oxidation state: in a salt it's usually smaller, and in an alloy it also counts how the atoms share the space.", "Our own script averages the atoms' charges, and gives any maximum of the density on a bond between two like atoms of a non-metal or metalloid to those atoms.", "Electrons between the atoms, as in an electride, count as an atom's unless the density has a maximum there.", "The values leave out spin–orbit coupling."], "caution": "The crystal's structure or ground state is in some doubt; see the notes after the results.", "structure": {"cell": {"a": 7.629, "b": 4.506, "c": 8.307}, "sites": [["Sr", "4c", 0.0211, 0.25, 0.1783], ["Ir", "4c", 0.2895, 0.25, 0.8844], ["In", "4c", 0.1518, 0.25, 0.5714]], "relaxed_in": "r²SCAN", "starting_structure": "a calculated one from the Alexandria database"}, "values": {"mean_charges_e": {"Sr": 1.32, "Ir": -1.6, "In": 0.27}, "mean_basin_volumes_Å3": {"Sr": 18.6, "Ir": 31.0, "In": 21.8}}, "ground_state": {"method": "r²SCAN", "program": "our DFT code", "energy_above_hull_meV_per_atom": 51, "magnetic_order": "none"}, "notes_on_the_results": {"notes": ["The remaining notes are on the crystal's structure and ground state.", "Another structure of this formula, one built by analogy with a form of SrHgIn, in space group C2/m, lies 38 meV per atom below the crystal."]}, "run_times": {"this_property": ["Our DFT code, r²SCAN single point with Bader charges (12 atoms, 320 k-points): 28 s on 16 vCPUs (Intel Xeon)."]}}